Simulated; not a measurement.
{"formula": "UV2O8", "space_group": "Pnma", "property": "band gap", "method": {"name": "HSE06, without phonons or spin–orbit coupling, but for the values that name the coupling", "program": "dft", "known_error": ""}, "notes": ["HSE06's band edges were sought on its k-mesh, at points where the ground state's bands lie at or near their edges, and where its own levels pointed to a narrower gap. So a place that symmetry doesn't fix is usually taken from those bands, and is only rough.", "The change that spin–orbit coupling makes to the gap is from HSE06 made self-consistent with it.", "HSE06's band edges weren't searched for again with the coupling, so its gap with that may really be narrower.", "Coordinates of k are in the reciprocal axes of the conventional cell."], "caution": "The crystal's structure or ground state is in some doubt; see the notes after the results.", "structure": {"cell": {"a": 5.759, "b": 11.948, "c": 10.718}, "sites": [["U", "4c", 0.0664, 0.25, 0.1018], ["V", "8d", 0.17, 0.5717, 0.1683], ["O", "4c", 0.2993, 0.25, 0.9953], ["O", "4c", 0.3308, 0.25, 0.2849], ["O", "8d", 0.065, 0.1144, 0.7376], ["O", "8d", 0.1419, 0.6309, 0.0293], ["O", "8d", 0.1661, 0.0659, 0.1556]], "relaxed_in": "r²SCAN", "starting_structure": "a calculated one from the Materials Project"}, "values": {"band_gap_eV": 3.92, "gap_type": "direct", "valence_top_at": "near k = (0.2, 0, 0)", "conduction_bottom_at": "near k = (0.2, 0, 0)", "least_direct_gap_eV": 3.92, "band_gap_with_spin_orbit_eV": 3.83, "least_direct_gap_with_spin_orbit_eV": 3.83}, "ground_state": {"method": "r²SCAN", "program": "dft", "energy_above_hull_meV_per_atom": 0, "band_gap_eV": 2.55, "band_gap_with_spin_orbit_eV": 2.3, "magnetic_order": "none"}, "notes_on_the_results": {"notes": ["A uranyl group also absorbs light from about 2.5 eV (Skrodzki et al., 2018, Sci. Rep. 8, 11629), by an excitation within the group, which a band gap leaves out.", "The remaining notes are on the crystal's structure and ground state.", "Learned potentials relaxed some other structures of this formula and put them higher, and DFT didn't calculate them, so one may still be lower.", "The ground state's band edges weren't searched for again with spin–orbit coupling, so its gap with that may be too wide."]}, "run_times": {"this_property": ["HSE06 single point with band energies (44 atoms, 16 k-points, bands at 7 k-points): 4.5 min on 32 vCPUs (AMD EPYC).", "HSE06 single point with band energies (44 atoms, 6 k-points, bands at 2 k-points): 3.4 min on 16 vCPUs (AMD EPYC).", "HSE06+SOC single point with band energies (44 atoms, 6 k-points, bands at 2 k-points): 20 min on 32 vCPUs (Intel Xeon).", "Together these used 14 vCPU-hours."]}}